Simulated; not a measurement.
{"formula": "HgCdS2", "space_group": "Pna2_1", "property": "point defect", "of": {"defect": "interstitial Cd"}, "method": {"name": "HSE06 supercell at one k-point, with the atoms held where r²SCAN+rVV10 left them after a search in PBEsol, and corrected for its size", "program": "VASP 6.6.1, with our DFT code for the band gap and the permittivities, and pydefect 0.10.1 for the correction"}, "notes": ["Charges from +2 to 0 were calculated, in a supercell of 48 atoms whose images lie 9.9 Å apart. There, at one mean-value k-point, away from Γ, VASP relaxed eight defect structures with PBEsol, and then, with r²SCAN+rVV10, the best at each charge that the defect held. A relaxation stops, often at its first step in the second functional, once it is predicted to gain under 4 meV more in the first or 8 meV in the second, and that gain is counted. One that runs out of steps may have up to 50 meV left. The size correction (after Kumagai and Oba) uses a static permittivity of 12.5 to 13.8 by axis.", "Only its likeliest places were calculated, so a lower one may have been missed. Only the nearest neighbours are listed, so longer bonds may be left out.", "A shallow level's depth isn't the hybrid's own, since the model takes its mass and permittivity from the study in r²SCAN.", "The remaining notes are on the crystal's structure and ground state.", "Without spin–orbit coupling, a narrow gap in r²SCAN+rVV10 of a compound of Sb, Te, Hg or Tl can be too wide as well as too narrow."], "caution": "Some of these results are doubtful; see the notes after them.", "structure": {"cell": {"a": 7.2, "b": 8.304, "c": 6.777}, "sites": [["Hg", "4a", 0.0834, 0.1245, 0], ["Cd", "4a", 0.0838, 0.6245, 0.0002], ["S", "4a", 0.0821, 0.6237, 0.6261], ["S", "4a", 0.0844, 0.1269, 0.6224]], "relaxed_in": "r²SCAN+rVV10", "starting_structure": "a calculated one from the Alexandria database"}, "values": {"host_band_gap_eV": 1.32, "stable_charges": [2, 1, 0], "further_charges_may_be_stable": true, "transition_levels": [{"charges": "+2/+1", "above_valence_band_eV": 1.29, "below_conduction_band_eV": 0.03, "kind": "shallow donor"}, {"charges": "+1/0", "above_valence_band_eV": 1.32, "below_conduction_band_eV": 0.0, "kind": "shallow donor"}]}, "ground_state": {"method": "r²SCAN+rVV10", "program": "our DFT code", "energy_above_hull_meV_per_atom": 25, "magnetic_order": "none"}, "notes_on_the_results": {"notes": ["VASP then ran HSE06 on two of the defect's structures and on the perfect cell, with the atoms held. Those are the states that were stable in r²SCAN or might become so, and the hybrid hasn't tested any other charge. The valence-band top is the perfect cell's highest level, moved by r²SCAN's step from its k-point to the true top, and the gap of 1.3 eV is HSE06's by our DFT code. These values leave out spin–orbit coupling, which narrows the ground state's gap by 0.03 eV.", "As the Fermi level rises through the gap, the defect's charge goes from +2 to +1, then 0. (+2/+1) is shallow: no deeper state of its electron was found, and a hydrogen-like model with a calculated band mass of 0.11 free-electron masses binds it by roughly 0.034 eV. (+1/0) is shallow: no deeper state of its electron was found, and a hydrogen-like model with a calculated band mass of 0.11 free-electron masses binds it by under 0.01 eV. No negative state was found to be stable in the gap.", "Counting from the valence-band top, the study from r²SCAN+rVV10's energies, in the same gap, has (+2/+1) shallow, about 0.034 eV from the conduction-band bottom by a hydrogen-like model; (+1/0) shallow, under 0.01 eV from the conduction-band bottom by a hydrogen-like model.", "At a charge of +2, it has 6 S at 2.66 to 3.07 Å, 2 Hg at 3.02 Å and 1 Cd at 3.06 Å.", "No run was made at a negative charge, since the search stops where PBEsol shows no level of the defect's own for more electrons, so such a state isn't ruled out."], "on_the_method": {"known_error": "This sort of defect wasn't checked systematically, but donors' levels deeper than 0.1 eV were 0.3 eV from measured ones on average, and anion vacancies' 0.5 eV."}}, "run_times": {"this_property": ["Our DFT code, r²SCAN single point, 2 runs (16 atoms): 27 s (36 k-points) and 38 s (96 k-points) on 4 vCPUs (AMD EPYC).", "Our DFT code, r²SCAN single point with band energies (16 atoms, 72 k-points, bands at 93 k-points): 34 s on 16 vCPUs (AMD EPYC).", "Our DFT code, r²SCAN single point with band energies (16 atoms, 72 k-points, bands at 4 k-points): 43 s on 4 vCPUs (AMD EPYC).", "Our DFT code, HSE06 single point (16 atoms, 54 k-points): 2.0 min on 32 vCPUs (AMD EPYC).", "Our DFT code, r²SCAN single point with band energies (16 atoms, 54 k-points, bands at 4 k-points): 18 s on 4 vCPUs (AMD EPYC).", "Our DFT code, r²SCAN DFPT Γ-point phonons, permittivity and Born charges with their ground state (16 atoms, 96 k-points, further k-points of its own for the field's response): 5.4 min on 16 vCPUs (AMD EPYC).", "pydefect, finite-size charge corrections, 10 runs: 2 to 3 s each on 4 vCPUs (AMD EPYC), summing to 21 s.", "Its runs, timed or not, include those on the perfect crystal, and the semilocal search for the defect's structures."]}}